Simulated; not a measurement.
{"formula": "Mg4CdS5", "space_group": "I-4m2", "property": "doping limits", "method": {"name": "r²SCAN supercells of the charged native defects, at one k-point, corrected for their size, and set against HSE06's band edges", "program": "VASP 6.6.1, with our DFT code for the band edges and the permittivity, and pydefect 0.10.1 for the correction", "known_error": "Where two crystals' limits differed by 0.75 eV or more, the one with the lower value had reached the higher measured carrier density in 26 of 26 p-type pairs, mostly against three oxides, and 36 of 47 n-type ones, and in wide gaps the limits can be too hopeful by 0.7 eV or more."}, "notes": ["The limits are from vacancies of Mg, Cd and S; interstitial Mg, Cd and S; the antisites S on Mg, S on Cd, Mg on S and Cd on S. Net charges are in brackets, with any spin. With its electrons paired, each is taken at its usual charges, or, if it has none, at growing charges of both signs, up to one that is too great for it, and beyond 4 only as far as its ions' full charges lead. Unpaired electrons are tried where one of those states has a level for them. A listed state needn't be the defect's stable one anywhere in the gap, and at a high charge may include carriers that the host traps beside it. The supercell has 90 atoms, and its images lie 12.1 Å apart. There, at one mean-value k-point, away from Γ, VASP relaxed 103 defect structures with PBEsol, and then, with r²SCAN, each defect's best at each charge that it held. A relaxation stops, often at its first step in the second functional, once it is predicted to gain under 4 meV more in the first or 8 meV in the second, and that gain is counted. One that runs out of steps may have up to 50 meV left. The size correction (after Kumagai and Oba) uses a static permittivity of 6.7 to 6.8 by axis.", "A limit is the Fermi level at which the first of these native defects costs nothing, and says nothing of whether a dopant dissolves or is shallow.", "The remaining notes are on the crystal's structure and ground state.", "The gap in r²SCAN is typically 20 to 30% too narrow, by our tests."], "structure": {"cell": {"a": 4.037, "c": 28.479}, "sites": [["Mg", "4e", 0, 0, 0.2009], ["Mg", "4e", 0, 0, 0.3974], ["Cd", "2a", 0, 0, 0], ["S", "2c", 0, 0.5, 0.25], ["S", "4f", 0, 0.5, 0.054], ["S", "4f", 0, 0.5, 0.6518]], "relaxed_in": "r²SCAN", "starting_structure": "a calculated one, made by putting other elements into a structure from the Materials Project or the Crystallography Open Database and relaxing it with the learned potential PET-OMat"}, "values": {"host_band_gap_eV": 3.74, "p_type_limit_above_valence_band_eV": 0.35, "n_type_limit_below_conduction_band_eV": -0.09, "growth_for_these_limits": "the best for each doping"}, "ground_state": {"method": "r²SCAN", "program": "our DFT code", "energy_above_hull_meV_per_atom": 27, "magnetic_order": "none"}, "notes_on_the_results": {"notes": ["Aligned by the mean electrostatic potential, HSE06's valence-band top lies 0.43 eV below r²SCAN's, and its conduction-band bottom 0.06 eV above r²SCAN's, whose gap is 3.25 eV with the supercell's settings. The chemical potentials are bounded by the crystal's competing phases, calculated in our DFT code with r²SCAN at 0 K. Any lower form of its own formula is ignored. These energies put the crystal 27 meV per atom above its competing phases of other formulas, which is within the functional's error, so it is taken as level with them, which narrows the chemical potentials' range or fixes them.", "p-type limit: 0.35 eV, counted from the valence-band top into the gap. With the Fermi level there, interstitial Mg (2+) costs nothing. This is with chemical potentials, counted from the elements at 0 K, of −3.35 eV for Mg, −1.62 eV for Cd and 0.00 eV for S, in equilibrium with elemental S, solid CdS from the Materials Project and solid MgS from the Materials Project.", "In that growth, with the Fermi level at the valence-band top, the formation energies, in the order in which the donors would pin it, are −0.70 eV for interstitial Mg (2+), −0.31 eV for interstitial Cd (2+), 0.18 eV for the S vacancy (2+), 0.59 eV for S on Mg (2+), 0.99 eV for S on Mg (3+, spin 1/2), 1.06 eV for S on Cd (3+, spin 1/2), 0.94 eV for S on Cd (2+), 1.94 eV for S on Mg (4+), 2.21 eV for S on Cd (4+), 2.22 eV for Mg on S (4+), 2.44 eV for Cd on S (4+), 2.11 eV for Cd on S (3+, spin 1/2), 2.73 eV for Mg on S (3+, spin 1/2), 2.17 eV for Cd on S (2+), 1.14 eV for S on Cd (+, spin 1/2), 1.18 eV for S on Mg (+, spin 1/2), 3.31 eV for Mg on S (2+), 2.13 eV for the S vacancy (+, spin 1/2), 2.34 eV for interstitial Cd (+, spin 1/2), 2.61 eV for interstitial Mg (+, spin 1/2), 4.34 eV for Cd on S (+, spin 1/2) and 5.50 eV for Mg on S (+, spin 1/2). Where a defect costs more at a greater charge, by these energies it never takes that charge with the Fermi level in the gap. Interstitial Mg (2+) has 4 S at 2.42 Å.", "n-type limit: −0.09 eV, counted from the conduction-band bottom into the gap, and so inside the band. Only with the Fermi level there would the Mg vacancy (2−) and the Cd vacancy (2−) cost nothing. In a gap this wide, the error in that edge leaves it open whether n-type doping is hindered. This is with chemical potentials, counted from the elements at 0 K, of −1.73 eV for Mg, 0.00 eV for Cd and −1.62 eV for S, in equilibrium with elemental Cd, solid CdS from the Materials Project and solid MgS from the Materials Project.", "In that growth, with the Fermi level at the conduction-band bottom, the formation energies, in the order in which the acceptors would pin it, are 0.17 eV for the Mg vacancy (2−), 0.18 eV for the Cd vacancy (2−), 2.12 eV for the S vacancy (2−), 2.48 eV for interstitial S (2−), 2.77 eV for S on Mg (2−), 6.22 eV for Mg on S (4−), 5.13 eV for Mg on S (3−, spin 1/2), 1.81 eV for the S vacancy (−, spin 1/2), 3.81 eV for Cd on S (2−), 2.20 eV for the Cd vacancy (−, spin 1/2), 2.22 eV for the Mg vacancy (−, spin 1/2), 5.77 eV for Mg on S (2−), 3.35 eV for interstitial S (−, spin 1/2), 3.40 eV for Cd on S (−, spin 1/2), 3.96 eV for S on Mg (−, spin 1/2) and 5.27 eV for Mg on S (−, spin 1/2). Where a defect costs more at a greater charge, by these energies it never takes that charge with the Fermi level in the gap. For a lower form of Mg on S (2−) there is only a rough estimate from PBEsol, by which it would pin the Fermi level later. Around the Mg vacancy (2−), its 4 nearest S (at first 2.45 Å away) move by under 0.05 Å on average.", "HSE06 often falls short in a gap this wide. DD-RSH-CAM, a hybrid whose exact exchange follows the crystal's screening in r²SCAN, puts the band edges 4.7 eV apart, by our DFT code and without spin–orbit coupling. With its edges in place of HSE06's, the same defects would give a p-type limit of 0.98 eV and an n-type limit of 0.27 eV. In our tests on four oxides and nitrides, published n-type limits lay within about 0.2 eV of DD-RSH-CAM's, and three p-type ones between the two hybrids'.", "S on Mg (4−), S on Mg (3−), Cd on S (4−) and Cd on S (3−) are left out, since each doesn't hold that charge here, and gives electrons to the conduction band or to distant atoms. Whether a defect holds a charge was tested only in PBEsol or r²SCAN, so a state that is left out might be held with the Fermi level between r²SCAN's band edge and HSE06's. The n-type limit lies beyond r²SCAN's own band edge, so such a state could pin the Fermi level sooner. A hole or an electron in a wide orbital that is made of a band's own states is taken to move with that band's edge from r²SCAN to HSE06. The formation energies above include that change, which is 0.06 eV for interstitial Mg (+, spin 1/2).", "The remaining notes are on the crystal's structure and ground state.", "Another structure of this formula, one from Alexandria in space group P3m1, lies 6 meV per atom below the crystal."]}, "run_times": {"this_property": ["Our DFT code, r²SCAN single point (10 atoms, 49 k-points): 7 s on 4 vCPUs (AMD EPYC).", "Our DFT code, HSE06 single point (10 atoms, 25 k-points): 17 s on 16 vCPUs (AMD EPYC).", "Our DFT code, r²SCAN single point with band energies (10 atoms, 81 k-points, bands at 4 k-points): 8 s on 4 vCPUs (AMD EPYC).", "Our DFT code, r²SCAN DFPT Γ-point phonons, permittivity and Born charges with their ground state (10 atoms, 49 k-points, further k-points of its own for the field's response): 24 s on 16 vCPUs (AMD EPYC).", "pydefect, finite-size charge corrections, 141 runs: 2 to 4 s each on 4 vCPUs, summing to 7.2 min.", "Our DFT code, r²SCAN DFPT permittivity and Born charges with their ground state (10 atoms, 49 k-points, further k-points of its own for the field's response): 43 s on 4 vCPUs (AMD EPYC).", "Our DFT code, RPA@r²SCAN dielectric matrix at one q-point with its ground state (10 atoms, 9 k-points, 968 empty bands, 150 eV screening cutoff): 48 s on 16 vCPUs (AMD EPYC).", "Our DFT code, DD-RSH-CAM single point (10 atoms, 25 k-points): 28 s on 16 vCPUs (AMD EPYC).", "Its runs, timed or not, include those on the perfect crystal, and any on an element, but not those behind its hull of competing phases."]}}